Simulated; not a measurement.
{"formula": "CuGaTeSe", "space_group": "Cc", "property": "pair of antisites", "of": {"defect": "Cu and Ga on each other's sites", "charge": 0}, "method": {"name": "r²SCAN+rVV10 supercell, relaxed in a fixed cell", "program": "dft", "known_error": "It wasn't checked against measurement; in our tests larger cells changed it by up to 0.52 eV, and may change it by more where the two atoms aren't neighbours or leave their sites."}, "notes": ["Two nearby atoms of unlike elements, from among Cu, Ga and Te, were exchanged in a supercell of 64 atoms that repeats every 11.6 Å, and all atoms were relaxed in the fixed cell.", "Only the neutral defect was calculated, though in a crystal with a gap a charged one may cost less.", "The values leave out spin–orbit coupling.", "The remaining notes are on the crystal's structure and ground state.", "r²SCAN+rVV10 puts Cu's and Ag's filled d levels too high, so such a compound's gap is typically 0.6 to 1.1 eV too narrow, and can close."], "values": {"energy_to_exchange_two_nearby_atoms_eV": 0.88}, "structure": {"cell": {"a": 8.189, "b": 8.187, "c": 7.026, "beta": 125.01}, "sites": [["Cu", "4a", 0, 0.138, 0], ["Ga", "4a", 0.0242, 0.3854, 0.4995], ["Te", "4a", 0.1337, 0.1195, 0.7503], ["Se", "4a", 0.1417, 0.3725, 0.2492]], "relaxed_in": "r²SCAN+rVV10", "starting_structure": "a calculated one from the Open Quantum Materials Database"}, "ground_state": {"method": "r²SCAN+rVV10", "program": "dft", "energy_above_hull_meV_per_atom": 14, "magnetic_order": "none"}, "notes_on_the_results": {"notes": ["The cheapest pair that stays exchanged is Cu–Ga (4.29 Å), whose exchange takes 0.88 eV.", "The mean distance to the atoms that were nearest to each site goes from 2.48 to 2.55 Å with Ga on Cu's site (2 Te and 2 Se, which end at 2.48 to 2.65 Å) and from 2.53 to 2.46 Å with Cu on Ga's site (2 Te and 2 Se, which end at 2.38 to 2.56 Å).", "The crystal's gap in r²SCAN+rVV10 is 0.67 eV, and the swap leaves no level deep in it, and no free electrons or holes.", "A learned potential (PET-OMat) gave DFT its first guesses, and found no other low minimum by pushing the atoms around this pair, leaving aside any in which it goes back. Also relaxed: Cu–Ga (4.01 Å), 0.01 eV higher; Cu–Ga (3.90 Å), 0.01 eV higher; Cu–Ga (3.96 Å), 0.01 eV higher; Cu–Ga (4.21 Å), 0.01 eV higher; Cu–Ga (4.16 Å), 0.01 eV higher; Cu–Te (4.64 Å), 3.30 eV higher; Cu–Te (4.73 Å), 3.37 eV higher; Ga–Te (4.65 Å), 3.49 eV higher; Cu–Te (4.70 Å), 3.54 eV higher; Ga–Te (4.70 Å), 3.93 eV higher; Ga–Te (4.75 Å), 3.93 eV higher; Ga–Te (4.72 Å), 3.99 eV higher; and 4 more. Cu–Te (2.55 Å) and Ga–Te (2.61 Å) don't count, since on relaxing one of the two atoms goes back to its own site. A further pair was relaxed only with that potential, which puts Cu–Te (4.75 Å) higher, though it can misrank them."]}, "run_times": {"this_property": ["The learned potential PET-OMat, relaxations of a supercell with an antisite pair, 2 runs (64 atoms): 59 s (8 defect positions) and 83 s (12 defect positions) on 16 vCPUs.", "r²SCAN+rVV10 relaxation in a fixed cell, 24 runs (64 atoms, 9 k-points): from 70 s (5 steps) to 14 min (18 steps) on 16 vCPUs (Intel Xeon), summing to 85 min.", "r²SCAN+rVV10 single point, 48 runs (64 atoms): from 75 s to 7.3 min (both of those: 9 k-points, spin-polarised) on 16 vCPUs (Intel Xeon), summing to 2.3 h.", "r²SCAN+rVV10 single point (8 atoms, 72 k-points): 13 s on 4 vCPUs (Intel Xeon).", "Together these used 60 vCPU-hours.", "Its runs, timed or not, include those on the perfect crystal."]}}